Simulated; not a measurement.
{"formula": "AgCuCl4", "space_group": "C2/c", "property": "electric field gradients and quadrupole couplings", "method": {"name": "r²SCAN+U+rVV10 (U = 3 eV on Cu)", "program": "dft", "known_error": "In our tests on 74 crystals, none a known magnet or with a U, 83 quadrupole couplings lay typically 10% from the measured ones, but small ones can be far off, and in four salts with nearly degenerate d orbitals Fe's Mössbauer splittings were mostly 1.6 to 3 times too large."}, "notes": ["The gradients are for atoms at rest. Vzz is the tensor's principal value of largest size. A coupling is the size of eQVzz/h, for the isotope's tabulated quadrupole moment Q (Stone, IAEA, INDC(NDS)-0833, 2021). A site's number counts its element's sites in the structure's order.", "The remaining notes are on the crystal's structure and ground state.", "r²SCAN+U+rVV10 can choose the wrong magnetic order, or give one to a crystal that really has none.", "Where Cu is beyond divalent, the gap and the moments can be false: r²SCAN with a U gave both to LaCuO₃, whose films are paramagnetic metals (Wang et al., arXiv:2504.07369, 2025)."], "caution": "Some of these results are doubtful; see the notes after them.", "structure": {"cell": {"a": 6.873, "b": 13.485, "c": 6.924, "beta": 120.45}, "sites": [["Ag", "4e", 0, 0.1762, 0.25], ["Cu", "4e", 0, 0.6788, 0.25], ["Cl", "8f", 0.2384, 0.1995, 0.7564], ["Cl", "8f", 0.2316, 0.4404, 0.7517]], "relaxed_in": "r²SCAN+U+rVV10 (U = 3 eV on Cu)", "starting_structure": "a calculated one from the Alexandria database"}, "values": {"sites": {"Ag": {"Vzz_1e21_V_per_m2": -3.82, "asymmetry": 0.83}, "Cu": {"Vzz_1e21_V_per_m2": -12.5, "asymmetry": 0.01, "Vzz_axis": "at 90° to its shortest bond (to Cl)", "isotope": "63Cu", "quadrupole_coupling_size_MHz": 66.7, "highest_NQR_line_MHz": 33.3}, "Cl1": {"Vzz_1e21_V_per_m2": -9.57, "asymmetry": 0.29, "isotope": "35Cl", "quadrupole_coupling_size_MHz": 18.9, "highest_NQR_line_MHz": 9.59}, "Cl2": {"Vzz_1e21_V_per_m2": -16.0, "asymmetry": 0.38, "isotope": "35Cl", "quadrupole_coupling_size_MHz": 31.6, "highest_NQR_line_MHz": 16.2}}}, "ground_state": {"method": "r²SCAN+U+rVV10", "program": "dft", "energy_above_hull_meV_per_atom": 8, "magnetic_order": "antiferromagnetic"}, "notes_on_the_results": {"notes": ["By Löwdin's projections, Cu's d orbitals hold 9.42 electrons, and dxy + dx²−y² − (dxz + dyz)/2 − dz² is −0.53, with z along the axis of Vzz. These counts move charge from anions to cations, so they compare only between sites with like neighbours, and to about 0.03 electron. A positive imbalance makes Vzz more positive, but uneven p orbitals, which aren't counted, often outweigh it.", "The gradients are those of the magnetic state, whose order, uneven filling of the orbitals or slight distortion can give a site a gradient or an asymmetry that the structure's symmetry forbids. Where it makes a site's atoms differ, the largest is given. Vzz runs from −9.57 to −9.04 at Cl1. An NQR line leaves out the hyperfine field of that order, which would split it.", "Where the asymmetry is near 1, Vzz's sign and axis say little.", "The remaining notes are on the crystal's structure and ground state.", "In its magnetic order, a distortion strains the crystal by up to 0.3% and shifts atoms by up to 0.01 Å, which is averaged out in the structure that is given.", "The electrons with a U may settle in several states, and this is the lowest that a search found in this cell.", "The crystal has moments on Ag, which has no U, and in our tests on such compounds the gap in r²SCAN+U+rVV10 was typically a third of HSE06's."]}, "run_times": {"this_property": ["r²SCAN+U+rVV10 single point with electric field gradients (24 atoms, 80 k-points, spin-polarised): 94 s on 16 vCPUs (Intel Xeon).", "r²SCAN+U+rVV10 single point (24 atoms, 80 k-points, spin-polarised): 2.4 min on 16 vCPUs (Intel Xeon).", "Together these used 63 vCPU-minutes."]}}